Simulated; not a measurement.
{"formula": "Ba3Fe2PtO9", "space_group": "P6_3mc", "property": "surface energy and band edges", "of": {"face": "(1 0 -1 0)", "terminations": ["2 O, with FePt (out of Ba2FePtO) at 0.73 Å and 4 O at 1.54 Å beneath it as cut", "Ba2O (out of Ba2FePtO), with O at 0.09 Å and 2 O at 0.91 Å beneath it as cut"]}, "method": {"name": "r²SCAN on a slab", "program": "dft"}, "notes": ["The cut isn't flat, but goes round some atoms.", "The cut breaks 30.0 Ba–O (2.84 to 2.97 Å), 3.7 Fe–O (1.81 to 2.14 Å) and 1.2 Pt–O (2.02 Å) bonds per nm², for the two new faces together.", "The slab's two sides differ, so its energy and stress are their means, and any pair of numbers is in the order of the terminations.", "The slab is bare and stoichiometric. A learned potential (PET-OMat) chose its cut.", "The values leave out spin–orbit coupling.", "The remaining notes are on the crystal's structure and ground state.", "With spin–orbit coupling a gap in r²SCAN is usually too narrow, so it needn't be nearer the real one than the gap without.", "r²SCAN can choose the wrong magnetic order, or give one to a crystal that really has none."], "caution": "Some of these results are doubtful; see the notes after them.", "structure": {"cell": {"a": 5.688, "c": 14.069}, "sites": [["Ba", "2a", 0, 0, 0], ["Ba", "2b", "1/3", "2/3", 0.1594], ["Ba", "2b", "1/3", "2/3", 0.8368], ["Fe", "2a", 0, 0, 0.253], ["Fe", "2b", "1/3", "2/3", 0.5973], ["Pt", "2b", "1/3", "2/3", 0.4068], ["O", "6c", 0.1656, 0.8344, 0.3237], ["O", "6c", 0.175, 0.825, 0.6628], ["O", "6c", 0.4818, 0.5182, 0.5026]], "relaxed_in": "r²SCAN", "starting_structure": "a guess, made by putting other elements into another crystal's structure, and relaxing or resizing it with learned potentials", "slab": {"atoms": 150, "thickness_A": 24.6, "surface_cell": {"a": 5.69, "b": 14.07, "gamma": 90.0}}}, "values": {"mean_surface_energy_J_per_m2": null, "ionisation_energy_eV": null, "electron_affinity_eV": null}, "ground_state": {"method": "r²SCAN", "program": "dft", "energy_above_hull_meV_per_atom": 2, "magnetic_order": "antiferromagnetic"}, "notes_on_the_results": {"notes": ["Those differ slightly, which adds to the error of any difference between the runs, and can by itself fail a check.", "As cut, the slab has an electric field inside, from a polar cut or from charge that passes between its sides, and it wasn't relaxed. Another termination of this face needn't have one. Such a field tilts a slab's levels, and makes its energy depend on its thickness. So its figures are unreliable, and none is given as a value.", "In r²SCAN+U (U = 2.5 eV on Fe) the crystal has a gap of 0.22 eV. Here it's relaxed and cut without the U, which our slabs keep only for closed shells, or for magnets with a clear gap. The slab's d or f electrons may still have settled in other orbitals than the crystal's, which isn't checked directly.", "The remaining notes are on the crystal's structure and ground state.", "The ground state's band edges weren't searched for again with spin–orbit coupling, so its gap with that may be too wide.", "Without a U, the gap in r²SCAN of a compound with moments on an open d shell can be several times too narrow."], "on_the_method": {"known_error": "None applies, since it gives no value."}}, "run_times": {"this_property": ["The learned potential PET-OMat, first guess at the structure, which DFT may not use (30 atoms): 10 s on 4 vCPUs (AMD EPYC).", "The learned potential PET-OMat, screening and relaxations of candidate slabs, 5 runs: from 90 s (at most 96 atoms, 1 face) to 10 min (at most 200 atoms, 10 faces) on 16 vCPUs (AMD EPYC), summing to 20 min.", "r²SCAN single point, 23 runs (spin-polarised): from 40 s (30 atoms, 75 k-points) to 27 min (150 atoms, 10 k-points, cell with vacuum) on 16 vCPUs, summing to 3.3 h.", "r²SCAN single point, 7 runs (150 atoms, 40 k-points, spin-polarised, cell with vacuum): 8.9 to 42 min each on 32 vCPUs, summing to 2.9 h.", "r²SCAN relaxation in a fixed cell, 6 runs (spin-polarised, cell with vacuum): from 8.6 min (90 atoms, 21 k-points, 5 steps) to 27 min (90 atoms, 8 k-points, 23 steps) on 16 vCPUs (Intel Xeon), summing to 1.7 h.", "r²SCAN relaxation in a fixed cell, 2 runs (150 atoms, 21 k-points, spin-polarised, cell with vacuum): 16 min (8 steps) and 19 min (7 steps) on 32 vCPUs (Intel Xeon).", "r²SCAN single point with band energies (150 atoms, 40 k-points, bands at 18 k-points, spin-polarised, cell with vacuum): 30 min on 32 vCPUs (Intel Xeon).", "r²SCAN single point with band energies (30 atoms, 32 k-points, bands at 1 k-point, spin-polarised): 48 s on 4 vCPUs (Intel Xeon).", "r²SCAN single point with band energies, 2 runs (spin-polarised): 20 s (30 atoms, 50 k-points, bands at 1 k-point) and 14 min (150 atoms, 10 k-points, bands at 18 k-points, cell with vacuum) on 16 vCPUs (Intel Xeon).", "HSE06 single point, 2 runs (30 atoms, 32 k-points, spin-polarised): 2.6 to 3.0 min each on 16 vCPUs (Intel Xeon).", "HSE06 single point, 3 runs (90 atoms, spin-polarised, cell with vacuum): from 14 min (6 k-points) to 53 min (8 k-points) on 32 vCPUs (Intel Xeon), summing to 94 min.", "PBEsol+U single point (30 atoms, 9 k-points, spin-polarised): 20 s on 4 vCPUs (Intel Xeon).", "r²SCAN single point (60 atoms, 25 k-points, spin-polarised, cell with vacuum): 6.5 min on 16 vCPUs (Intel Xeon).", "Together these used 269 vCPU-hours.", "These runs were for 8 cuts of its faces together."]}}